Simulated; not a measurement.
{"formula": "YNbPd2Sn2", "space_group": "Pmn2_1", "property": "spin–orbit splittings at the band edges", "method": {"name": "r²SCAN with spin–orbit coupling", "program": "dft", "known_error": "In our tests on 11 semiconductors with no atom heavier than tellurium, r²SCAN's split-off energies were typically 5% under the measured ones (in Carrier and Wei, arXiv:cond-mat/0403409), while its gaps are usually too narrow, and its spin splittings have had only one test against measurement (Sakano et al., arXiv:1205.3005)."}, "notes": ["The bands, and so the gap, were made self-consistent with spin–orbit coupling, with no atom moved.", "Coordinates of k are in the reciprocal axes of the conventional cell.", "The remaining notes are on the crystal's structure and ground state.", "In an intermetallic compound, boride, carbide or silicide of a transition metal, the gap in r²SCAN can be too wide as well as too narrow."], "caution": "Some of these results are doubtful; see the notes after them.", "structure": {"cell": {"a": 4.498, "b": 9.052, "c": 6.425}, "sites": [["Y", "2a", 0, 0.1219, 0], ["Nb", "2a", 0, 0.6238, 0.0054], ["Pd", "2a", 0, 0.3886, 0.2633], ["Pd", "2a", 0, 0.8554, 0.2385], ["Sn", "2a", 0, 0.1334, 0.4929], ["Sn", "2a", 0, 0.6206, 0.5158]], "relaxed_in": "r²SCAN", "starting_structure": "a calculated one from the Open Quantum Materials Database"}, "values": {"r²SCAN_gap_without_the_coupling_eV": 0.45, "r²SCAN_gap_with_the_coupling_eV": 0.42, "valence_top_at": "Γ", "conduction_bottom_at": "near k = (0.48, 0, 0)", "valence_spin_splitting_meV": 0, "valence_spin_splitting_coefficient_α_eV_Å": 0.06, "conduction_spin_splitting_meV": 21, "conduction_spin_splitting_coefficient_α_eV_Å": 0.35}, "ground_state": {"method": "r²SCAN", "program": "dft", "energy_above_hull_meV_per_atom": 30, "magnetic_order": "none"}, "notes_on_the_results": {"notes": ["Without the coupling, the valence edge at Γ has three levels within 174 meV. With it, the second pair of levels there lies 88 meV lower than the first, and the third 204 meV lower. The closest fit to one threefold level has a split-off energy of 90 meV. That doesn't count as a value, since without the coupling another level lies only 154 meV beyond them, and may be among those pairs.", "Without the coupling, the conduction edge isn't a threefold level that lies clear of the other bands, so it gets no split-off energy.", "Spins at the valence edge: the band's two branches lie within 1 meV of each other. Near Γ they part by 2αk, with a linear coefficient α of 0.06 eV Å along [0 1 0], under 0.05 along [1 0 0], and next to nothing at right angles to both. The spins turn the opposite way to k as k goes round the point, in Dresselhaus's pattern. Their component along any one axis makes up at most 69% of their squared length, with each direction of k weighted by its splitting squared. Rashba's pattern makes up 4% of the spins' squared length, with the same weights.", "Spins at the conduction edge: the band's two branches lie 21 meV apart. The edge lies 0.029 Å⁻¹ from the zone-boundary point k = (0.5, 0, 0), where time reversal makes them meet, and 4.7 meV lower than the band there. Near that point they part by 2αk, with a linear coefficient α of 0.35 eV Å along [1 0 0], 0.19 along [0 0 1], and next to nothing at right angles to both. The spins keep mostly to one axis, along [0 1 0]. Their component along it makes up 100% of their squared length, with each direction of k weighted by its splitting squared. But the spin–orbit field that splits the branches keeps less to one axis than the spins do, since they follow it more fully along some axes than along others. The field's share, which is the largest α² over the sum of α² along α's three principal axes, is 77%, and counts as the overall share. Rashba's pattern makes up 50% of the spins' squared length, with the same weights."]}, "run_times": {"this_property": ["r²SCAN+SOC single point with band energies (12 atoms, 60 k-points, with a search for the band edges over many further k-points): 68 s on 16 vCPUs (AMD EPYC)."]}}